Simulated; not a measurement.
{"formula": "Ta2VS6", "space_group": "C2/m", "property": "band gap", "method": {"name": "HSE06, without phonons or spin–orbit coupling", "program": "dft", "known_error": "In our tests on 44 magnetic insulators of 3d metals, HSE06 missed the measured gap, mostly an edge of absorption, by 0.7 eV on average, and was usually too wide."}, "notes": ["Whether the gap is direct is judged in the zone of the magnetic cell, which is twice as large as the crystal's primitive cell and folds its bands.", "HSE06 can open a false gap in a magnetic chalcogenide, pnictide or intermetallic compound of V, Cr, Fe, Co or Ni that is really a metal, or make a real gap far too wide: in one of our tests three times the measured one.", "HSE06 with spin–orbit coupling isn't set up here for magnets.", "Spin–orbit coupling, which is left out, may change this gap.", "The remaining notes are on the crystal's structure and ground state.", "Without a U, r²SCAN+rVV10 can turn an insulating sulfide or selenide with moments into a metal, as r²SCAN did GaV₄S₈ in our tests, though most such metals had no gap in HSE06 either.", "r²SCAN+rVV10 can give a metal moments that are too large, or that the real one lacks, and can choose the wrong order."], "caution": "The crystal's structure or ground state is in some doubt; see the notes after the results.", "structure": {"cell": {"a": 15.62, "b": 3.401, "c": 7.135, "beta": 107.85}, "sites": [["Ta", "4i", 0.3484, 0, 0.6828], ["V", "2a", 0, 0, 0], ["S", "4i", 0.1634, 0, 0.0817], ["S", "4i", 0.1718, 0, 0.5768], ["S", "4i", 0.5034, 0, 0.754]], "relaxed_in": "r²SCAN+rVV10", "starting_structure": "a calculated one from the Alexandria database"}, "values": {"band_gap_eV": 0.26, "gap_type": "indirect", "least_direct_gap_eV": 0.54, "band_gap_with_spin_orbit_eV": null}, "ground_state": {"method": "r²SCAN+rVV10", "program": "dft", "energy_above_hull_meV_per_atom": 0, "band_gap_eV": 0.0, "band_gap_with_spin_orbit_eV": 0.0, "magnetic_order": "antiferromagnetic"}, "notes_on_the_results": {"notes": ["The remaining notes are on the crystal's structure and ground state.", "In its magnetic order, a distortion shifts atoms by up to 0.01 Å, which is averaged out in the structure that is given."]}, "run_times": {"this_property": ["HSE06 single point with band energies, 3 runs (18 atoms, 48 k-points, spin-polarised): from 53 s (bands at 7 k-points) to 71 s (bands at 6 k-points) on 32 vCPUs (AMD EPYC), summing to 3.1 min.", "PBEsol+U single point, 4 runs (18 atoms, 8 k-points, spin-polarised): 7 to 11 s each on 4 vCPUs (AMD EPYC), summing to 37 s.", "PBEsol+U search for the lowest filling of the orbitals (18 atoms, 8 k-points, spin-polarised, light settings): 6 s on 4 vCPUs (AMD EPYC).", "Together these used 1.7 vCPU-hours."]}}